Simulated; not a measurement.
{"formula": "Mg3Rh2CuIn3", "space_group": "P-62m", "property": "plasma frequency and Fermi velocity", "method": {"name": "r²SCAN", "program": "The DFT code and BoltzTraP2 26.3.1", "known_error": "In our tests on 28 metals, its plasma frequencies missed the measured ones by 13% in the median and were mostly too high, most of all in the magnets Fe and FeSn, at 1.7 and 2.6 times the measured."}, "notes": ["BoltzTraP2 interpolated the bands from 1769 irreducible k-points. The sums over the Fermi surface are at 300 K, without spin–orbit coupling. The plasma frequency is Drude's, unscreened. All electrons are taken to have one mean free path λ, which isn't calculated. Correlations that make electrons heavier are left out."], "structure": {"cell": {"a": 7.623, "c": 3.18}, "sites": [["Mg", "3f", 0.3872, 0, 0], ["Rh", "2d", "1/3", "2/3", 0.5], ["Cu", "1a", 0, 0, 0], ["In", "3g", 0.714, 0, 0.5]], "relaxed_in": "r²SCAN", "starting_structure": "a calculated one from the Alexandria database"}, "values": {"plasma_frequency_eV": 4.97, "rms_fermi_velocity_1e5_m_per_s": 6.5, "resistivity_times_mean_free_path_1e-16_ohm_m2": 13.8, "lowest_plasma_frequency_eV": 4.67, "highest_plasma_frequency_eV": 5.12, "resistivity_times_mean_free_path_along_best_axis_1e-16_ohm_m2": 13.7, "resistivity_times_mean_free_path_along_worst_axis_1e-16_ohm_m2": 14.0}, "ground_state": {"method": "r²SCAN", "program": "dft", "energy_above_hull_meV_per_atom": 77, "magnetic_order": "none"}, "notes_on_the_results": {"notes": ["The plasma frequency is 5.12 eV in the ab plane and 4.67 along c, with a root mean square of 4.97. On their own k-mesh, these sums have 0.40 states per eV and atom at the Fermi level.", "The resistivity times λ is 13.7 × 10⁻¹⁶ Ω m² in the ab plane and 14.0 along c, with a harmonic mean of 13.8."]}, "run_times": {"this_property": ["r²SCAN single point with band energies, 2 runs (9 atoms, 300 k-points): 21 s (bands at 56 k-points) and 32 s (bands at 132 k-points) on 4 vCPUs (AMD EPYC).", "r²SCAN single point with band energies, 8 runs (9 atoms, 300 k-points): from 15 s (bands at 285 k-points) to 25 s (bands at 320 k-points) on 16 vCPUs (AMD EPYC), summing to 2.8 min.", "BoltzTraP2, band interpolation and Boltzmann transport, 5 runs (9 atoms, 6 bands): from 11 s (132 irreducible k-points) to 36 s (1,769 irreducible k-points) on 4 vCPUs (AMD EPYC), summing to 85 s.", "Together these used 55 vCPU-minutes."]}}